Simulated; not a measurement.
{"formula": "Na7Al2Sb5", "space_group": "P2_1/m", "property": "orbital make-up of the electronic states", "method": {"name": "r²SCAN+rVV10, with Löwdin's projections of the states", "program": "our DFT code", "known_error": "In our tests on 61 crystals, our DFT code and VASP agreed within 0.05 eV on a centre and 1 point on a share nine times in ten, but another choice of orbitals often changes a share by 10 to 60% of itself, and typically moves a centre by 0.1 eV, or by 0.3 for an early metal's d and 0.7 for a metal's p."}, "notes": ["Our DFT code projects the states on free atoms' orbitals, made orthogonal by Löwdin's method, and our own script averages over energy, so counts and shares are approximate.", "A shell's centre is the mean energy of the middle 80% of its filled states, over all its element's atoms, and its marks are the means around their 10% and 90% points. Its count includes its share of the bonds, so a formally empty shell has one too.", "Energies are from the valence-band top, and states are counted down to −17 eV. A shell may have gaps between its marks, so its centre is a mean and needn't be a level. Weight in a distant band can pull a mark far out, and the centre too.", "The shares of the highest filled and the lowest empty state are means over any states that are degenerate with them. Those within 0.3 eV can differ, since a flatter band nearby can outweigh that state.", "The rest of the states lies in shells that aren't named, such as most elements' outer s, or in no orbital, as between the atoms. Most metals' empty p shells aren't projected on, so their neighbours' counts and shares take in part of that weight.", "These states are calculated without spin–orbit coupling, which would split Sb 5p.", "The remaining notes are on the crystal's structure and ground state.", "Without spin–orbit coupling, a narrow gap in r²SCAN+rVV10 of a compound of Sb, Te, Hg or Tl can be too wide as well as too narrow."], "values": {"filled_shells": {"Al 3p": {"electrons_per_atom": 2.0, "centre_eV": null, "lower_mark_eV": null, "upper_mark_eV": -1.4}, "Sb 5s": {"electrons_per_atom": 1.6, "centre_eV": -8.9, "lower_mark_eV": -10.2, "upper_mark_eV": -5.1}, "Sb 5p": {"electrons_per_atom": 4.2, "centre_eV": -2.0, "lower_mark_eV": -4.3, "upper_mark_eV": -0.6}}, "shares_within_0.3_eV_of_the_valence_band_top_percent": {"Sb 5p": 91, "Al 3p": 1, "Sb 5s": 1, "the rest": 7}, "shares_within_0.3_eV_of_the_conduction_band_bottom_percent": {"Sb 5p": 52, "Sb 5s": 11, "Al 3p": 10, "the rest": 27}, "shares_of_the_highest_filled_state_percent": {"Sb 5p": 94, "the rest": 5}, "shares_of_the_lowest_empty_state_percent": {"Sb 5p": 50, "Sb 5s": 12, "Al 3p": 12, "the rest": 26}}, "structure": {"cell": {"a": 7.67, "b": 13.512, "c": 8.141, "beta": 118.08}, "sites": [["Na", "2e", 0.0609, 0.25, 0.2617], ["Na", "2e", 0.2702, 0.25, 0.8582], ["Na", "2e", 0.5995, 0.25, 0.4061], ["Na", "4f", 0.3081, 0.5763, 0.8826], ["Na", "4f", 0.3906, 0.0747, 0.5842], ["Al", "4f", 0.0877, 0.589, 0.1603], ["Sb", "2e", 0.6952, 0.25, 0.8396], ["Sb", "4f", 0.0294, 0.6023, 0.4634], ["Sb", "4f", 0.2776, 0.0796, 0.1517]], "relaxed_in": "r²SCAN+rVV10", "starting_structure": "a calculated one from the Materials Project"}, "ground_state": {"method": "r²SCAN+rVV10", "program": "our DFT code", "energy_above_hull_meV_per_atom": 0, "magnetic_order": "none"}, "notes_on_the_results": {"notes": ["Part of Al 3p lies far down, among the s bands, which pull its lower mark down to −9.3 eV, and can pull its centre too, which comes out at −4.18 eV, so neither is given as a value."]}, "run_times": {"this_property": ["Our DFT code, r²SCAN+rVV10 single point with density of states (28 atoms, 60 k-points, 256-point k-mesh for the density of states): 2.0 min on 16 vCPUs (AMD EPYC)."]}}